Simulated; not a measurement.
{"step": "MoH2Cp2* → MoH2(Cp)* + (Cp)*", "covered_by": "Mo*, 32 in the cell, or 19.4 a nm²", "abbreviations": {"Cp": "cyclopentadienyl, C5H5"}, "face": "tetragonal MoSi₂(112)", "about": "Part of a network of reactions for the thermal atomic layer deposition of MoSi2 on itself. The slab was cut from the crystal at rev-vdW-DF2's lattice (a = 3.215, c = 7.867 Å), and is 8.3 Å thick, with its lowest 57% of atoms held and Si outermost. In rev-vdW-DF2 it had the lowest surface energy of 19 endings of 9 low-index faces that aren't polar, each in its smallest cell, at chemical potentials midway between those of the film's equilibria with its two neighbouring solids. In rev-vdW-DF2's tests of this slab with Cl, CO and an adatom, a finer k-mesh than the energies' moved an energy of adsorption by up to 0.02 eV (1.8%), a wider cell (where the site was the same) by 0.03 eV (2.3%), and more held layers by 0.09 eV (7.4%), where the percentages are of those energies' mean size. Its outer atoms shift off their symmetric places, in patterns that lie within 0.02 eV a cell of one another. The film is taken to be this form of the crystal, though it may grow in another, or be amorphous.", "method": "Plane-wave PAW DFT in our DFT code. rev-vdW-DF2 made the structures and vibrations, from starts that learned potentials proposed, and r²SCAN+rVV10, optB88-vdW and RPBE are single points on those structures. optB88-vdW is close kin to rev-vdW-DF2, so their agreement shows little. RPBE has no dispersion, so it binds large fragments too weakly, to the slab and to each other. A star marks what is adsorbed. Energies are electronic, with no zero-point energy unless they say so. PET-MAD ran with D3 dispersion. The slab is Mo32Si80, with its lowest 64 atoms held, in a cell of 1.65 nm² by 27.5 Å, with a dipole correction. Its k-mesh is 2×2 shifted for structures and 2×2 shifted for energies, which are extrapolated from a Gaussian smearing of 0.2 eV. Each energy had a search for lower electronic states. rev-vdW-DF2's also tested for a magnet, and the other methods have spin only where it found one. In a bond or a structure the slab's atoms are marked (s) and the layer's (l), and z is from the slab's highest atom under the layer alone. Atoms count as bonded within 1.22 times the sum of their covalent radii plus 0.1 Å, and hollows of different stacking aren't told apart. Wavenumbers are with the slab held still, so by the reduced mass the stretch of a bond to one of its atoms is too low, by up to about half where that atom is much the lighter. The layer is held still too, so the stretch of a heavy atom's bond to one of its light atoms can be several times too low. The layer serves as the surface. Its atoms stay near their places in the lowest arrangement found in which all touch the slab, and none of the slab's moves by over about 1.8 Å. Each energy is taken against that layer alone. Whatever the equation names is added to the whole layer. Whether such a layer would form, or last at a process's temperature, isn't tested here. Each reactant and product is at its lowest found, in a cell of its own with the whole layer.", "the_layer_alone_in_rev-vdW-DF2": {"copies_by_their_bonds": {"Mo to 2 Si": 8, "Mo to 1 Mo and 3 Si": 8, "Mo to 2 Mo and 5 Si": 8, "Mo to 1 Si": 8}, "contacts_of_bonding_length_between_copies": {"Mo–Mo": 88}}, "search": "The learned potential PET-MAD began 64 scans, and refined the lowest. DFT tried 2 of its lowest paths, and a lower one may exist. Moves between sites are taken to be faster than the step.", "known_errors": ["Against 15 barriers of small molecules on Ru, Rh, Ir and NiAl, derived from measurements (three are those of functionals that match molecular beams, one of them RPBE), the mean absolute error was 0.41 eV (46% of the mean size) in rev-vdW-DF2, 0.50 (55%) in r²SCAN+rVV10, 0.35 (39%) in optB88-vdW and 0.16 (18%) in RPBE. On average rev-vdW-DF2 put the 7 from the gas 0.56 eV (77%) too low, the 5 splittings on the surface 0.29 eV (31%) too low and the 3 recombinations 0.28 eV (22%) too high. In rev-vdW-DF2, 29 differences between them of over 0.2 eV (0.87 on average) were 58% off, and 86% had the right sign. So rev-vdW-DF2 missed our pass mark (0.2 eV and 25%, with differences under 50% off and 85% right in sign). RPBE met it. Trends between faces are barely tested. No measured case had a halogen, a precursor or a large ligand, or was on Mo or a silicide.", "In all 26 whole reactions that were checked against tabulated enthalpies (of metal halides, carbonyls and RuO₄), all four methods put the way from the gaseous precursor to the film too far uphill, by a mean 1.6 to 1.9 eV a molecule (47% to 57% of the mean size). Their spread doesn't show this error, and how it's shared among the steps is unknown.", "That check is of clean faces. Among spectators only two values were checked, water's binding among O on Ru and CO's barrier to burning among O on Rh (with 0.44 of a layer, against the measured 0.5), and the mean absolute error was 0.18 eV (20% of the mean size) in rev-vdW-DF2, 0.33 (37%) in r²SCAN+rVV10, 0.18 (21%) in optB88-vdW and 0.27 (30%) in RPBE. These are too few for a pass.", "A lower arrangement may exist. A fragment that is no step's reactant has seldom had such a start.", "Of 161 random states and tops on covered faces, a search twice as long from another seed found one lower by over 0.1 eV for 29 (18%), by 1.12 eV at most, and only a higher one for 25. It found one for 1 of the 2 that had none.", "In 14 random cases with no spin in the narrower cells, VASP's r²SCAN+rVV10 gave the saddles' heights over their two ends within 0.008 eV of this program's on average (1.0% of their mean size), and 0.04 eV at worst."], "outcome": "The top is a saddle that was converged on DFT's forces, with a negative curvature along its mode. DFT relaxations from its two sides gave the structures before and after it. Those could stop at 0.05 eV/Å, so either may be a shelf and no true minimum.", "top_above_the_reactants_eV": {"covered": {"rev-vdW-DF2": 0.44, "r²SCAN+rVV10": 0.55, "optB88-vdW": 0.49, "RPBE": 0.67, "range": "0.23 eV, 43% of their mean size (0.11 eV without RPBE)"}}, "top_above_the_free_molecule_eV": {"covered": {"rev-vdW-DF2": -3.99, "r²SCAN+rVV10": -4.37, "optB88-vdW": -3.83, "RPBE": -1.59, "range": "2.78 eV, 81% of their mean size (0.54 eV without RPBE)", "signs": "agree"}, "clean": {"rev-vdW-DF2": -0.15, "r²SCAN+rVV10": -0.2, "optB88-vdW": -0.23, "RPBE": 1.09}}, "rise_of_the_top_from_the_clean_face_eV": {"rev-vdW-DF2": -3.84, "r²SCAN+rVV10": -4.17, "optB88-vdW": -3.6, "RPBE": -2.68, "range": "1.49 eV, 42% of their mean size (0.57 eV without RPBE)", "signs": "agree"}, "rates": {"about": "By transition-state theory, at kT/h over the highest in free energy of the top and the two sides, with no tunnelling, diffusion or count of equivalent paths. Where two fragments meet, a constant is per site, and is to be multiplied by both coverages. The adsorbate's atoms vibrate harmonically on a rigid slab, with imaginary modes and those under 50 cm⁻¹ raised to that, which understates the entropy of what is loosely bound. They leave out the layer's own vibrations and the entropy of its arrangements. The products apart have no energy here, so no rise to them is counted.", "°C": [200, 300, 400], "forward": {"rev-vdW-DF2_zero_point_change_to_the_top_eV": -0.05, "rev-vdW-DF2_prefactor_over_the_top_at_300_°C_per_s": "7.6e+11", "log10_rate_constant_per_s": {"rev-vdW-DF2": [7.8, 8.5, 9.0], "r²SCAN+rVV10": [6.6, 7.5, 8.2], "optB88-vdW": [7.2, 8.0, 8.6], "RPBE": [5.3, 6.4, 7.2], "range": [2.5, 2.1, 1.8], "range_without_RPBE": [1.2, 1.0, 0.8]}}, "from_the_gas": {"about": "Of an ideal gas that is trapped at every collision, and then either leaves or takes this step, on 15 sites a nm².", "collisions_per_site_and_s_at_10_Pa": [5300.0, 4900.0, 4500.0], "log10_chance_per_collision": {"rev-vdW-DF2": [0.0, 0.0, 0.0], "r²SCAN+rVV10": [0.0, 0.0, 0.0], "optB88-vdW": [0.0, 0.0, 0.0], "RPBE": [0.0, 0.0, 0.0], "range": [0.0, 0.0, 0.0], "range_without_RPBE": [0.0, 0.0, 0.0]}}}, "in_rev-vdW-DF2": {"apart": {"MoH2Cp2*": "Mo to 5 Mo; C to 1 Mo (×4); C to 2 Mo; H to 1 Mo (×3)"}, "along_the_path": {"before": {"eV_against_the_top_on_the_structures_mesh": -0.36, "parting_Mo1–C4_Å": 2.37, "bonded": "Mo to 6 Mo; C to 2 Mo (×2); H to 1 Mo (×3); C to 1 Mo (×3); C to 3 Mo; H to 2 Mo"}, "top": {"eV_against_the_top_on_the_structures_mesh": 0.0, "parting_Mo1–C4_Å": 2.9, "bonded": "Mo to 7 Mo; C to 2 Mo (×4); H to 1 Mo (×2); C to 1 Mo (×2); H to 2 Mo (×2)"}, "after": {"eV_against_the_top_on_the_structures_mesh": -0.68, "parting_Mo1–C4_Å": 3.71, "bonded": "Mo to 6 Mo; C to 3 Mo; H to 1 Mo (×2); C to 1 Mo (×3); C to 2 Mo (×2); H to 2 Mo (×2)"}}, "at_the_top": {"bonds_to_the_slab_Å": {"Mo1–Mo(l)": [2.67, 2.96, 3.16, 3.21, 3.22, 3.22, 3.46], "C2–Mo(l)": [2.32, 2.33], "H3–Mo(l)": [2.04], "C4–Mo(l)": [2.22], "C6–Mo(l)": [2.3, 2.37], "C8–Mo(l)": [2.26, 2.5], "C10–Mo(l)": [2.28, 2.52], "C20–Mo(l)": [2.35], "H21–Mo(l)": [2.07], "H22–Mo(l)": [1.91, 1.99], "H23–Mo(l)": [1.9, 2.1]}, "own_bonds_Å": {"C2–C4": 1.48, "C4–C6": 1.49, "C6–C8": 1.53, "C2–C10": 1.49, "C8–C10": 1.48, "Mo1–C12": 2.32, "Mo1–C14": 2.34, "C12–C14": 1.43, "Mo1–C16": 2.4, "C14–C16": 1.43, "Mo1–C18": 2.38, "C16–C18": 1.41, "Mo1–C20": 2.3, "C12–C20": 1.44, "C18–C20": 1.45, "C20–H21": 1.14, "Mo1–H22": 1.91, "Mo1–H23": 1.95}, "bader_charge_e": -1.96, "bader_charges_e": {"Mo1": 0.79, "C2": -0.32, "C4": -0.24, "C6": -0.32, "C8": -0.28, "C10": -0.27, "C12": -0.13, "C14": -0.13, "C16": -0.11, "C18": -0.11, "C20": -0.28}, "work_function_eV": {"the_layer_alone": 4.36, "with_it": 3.73}, "wavenumbers_cm-1": "97i 61 90 93 111 142 159 182 213 258 292 313 325 347 379 511 536 550 574 633 679 703 723 747 768 771 776 780 786 808 828 853 857 863 868 893 908 923 965 970 984 1007 1025 1047 1084 1085 1105 1127 1168 1197 1215 1223 1259 1280 1305 1316 1346 1389 1395 2482 2519 2798 3012 3041 3053 3116 3127 3139 3146", "structure_Å": "Mo1 0.00 0.00 3.71; C2 2.29 -2.63 3.70; H3 3.03 -1.87 4.10; C4 0.97 -2.65 4.38; H5 0.80 -2.02 5.25; C6 0.59 -4.09 4.46; H7 -0.14 -4.38 5.23; C8 1.88 -4.90 4.39; H9 2.16 -5.51 5.26; C10 2.87 -4.00 3.75; H11 3.93 -4.05 4.06; C12 -1.64 0.88 5.10; H13 -2.70 0.89 4.86; C14 -0.94 -0.11 5.85; H15 -1.37 -1.02 6.25; C16 0.40 0.35 6.05; H17 1.19 -0.19 6.58; C18 0.55 1.59 5.39; H19 1.45 2.19 5.34; C20 -0.70 1.92 4.76; H21 -1.02 3.00 4.52; H22 -1.08 -1.57 3.61; H23 1.90 0.38 3.54; Mo(l) 2.04 1.84 2.03; Mo(l) 2.82 -0.80 2.37; Mo(l) -0.21 -2.98 2.53; Mo(l) 1.23 -0.22 0.49; Mo(l) -2.63 -1.29 2.52; Mo(l) -0.38 2.71 2.56; Mo(l) -1.13 0.43 1.33; Mo(l) 1.95 -3.34 1.51; Mo(l) 0.45 -5.73 2.85; Mo(l) 2.94 -5.73 2.27"}}, "notes": ["On the clean face, the reactants are still whole on both sides of the saddle, so it only changes how they're bound. "], "doubts": ["Some of these results are doubtful; see the notes after them."], "notes_on_the_results": {"doubts": ["MoH2Cp2* has a ring that lies on the surface, and holds its Mo by only one carbon, so it's well on the way to splitting.", "In rev-vdW-DF2 2 of 3 starts of MoH2Cp2* didn't stay as they were. The lowest of those moved an atom of the surface by 1.8 Å, 1.22 eV below the given state, which may be short-lived.", "The top moves an atom of the slab or the layer by 1.13 Å, so it doesn't simply lie on the face as that was cut."]}, "run_times": ["a search for a fragment's layers with the learned potential PET-MAD (150 atoms): 8,400 s on 16 vCPUs (Intel Xeon).", "anneals by molecular dynamics, and relaxations with a learned potential, and not DFT (144 atoms): 134 s on one shared H100.", "relaxations with a learned potential, and not DFT (144 atoms): 2 s on one shared H100.", "rev-vdW-DF2 relaxation of a slab in our DFT code, 5 runs (144 atoms): 311 to 1,580 s each on 16 vCPUs (AMD EPYC, Intel Xeon).", "rev-vdW-DF2 single point on a slab in our DFT code, with a search for lower electronic states, 4 runs (144 to 167 atoms): 48 to 613 s each on 16 vCPUs (AMD EPYC, Intel Xeon).", "a search for a fragment's poses with the learned potential PET-MAD (167 atoms): 2,608 s on 16 vCPUs (AMD EPYC).", "a search for a step's saddles with the learned potential PET-MAD (167 atoms): 7,702 s on 16 vCPUs (AMD EPYC).", "rev-vdW-DF2 search for a saddle and its ends in our DFT code, with the learned potential PET-MAD choosing the steps (167 atoms): 2,790 s on 16 vCPUs (AMD EPYC).", "r²SCAN+rVV10 single point on a slab in our DFT code, with a search for lower electronic states, 2 runs (144 to 167 atoms): 203 to 431 s each on 16 vCPUs (Intel Xeon).", "optB88-vdW single point on a slab in our DFT code, with a search for lower electronic states, 2 runs (144 to 167 atoms): 58 to 177 s each on 16 vCPUs (AMD EPYC, Intel Xeon).", "RPBE single point on a slab in our DFT code, with a search for lower electronic states, 2 runs (144 to 167 atoms): 95 to 124 s each on 16 vCPUs (Intel Xeon).", "rev-vdW-DF2 force constants of an adsorbate by finite differences in our DFT code, 4 runs (167 atoms): 910 to 1,330 s each on 16 vCPUs (AMD EPYC)."]}